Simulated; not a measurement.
{"formula": "Fe2MoAl", "space_group": "Fm-3m", "property": "altermagnetism and spin splitting", "method": {"name": "r²SCAN", "program": "dft", "known_error": "Its classing of a given order agreed with a second analysis for all 137 antiferromagnets in our tests, so it is as sure as the calculated order and structure."}, "notes": ["The remaining notes are on the crystal's structure and ground state.", "r²SCAN puts the magnetic metals Cr, Fe and Co too low in energy beside many of their compounds, so one that has been made can seem unstable, most of all where that element is among its competing phases.", "r²SCAN can give a metal moments that are too large, or that the real one lacks, and can choose the wrong order."], "caution": "The crystal's structure or ground state is in some doubt; see the notes after the results.", "values": {"is_altermagnet": false, "largest_spin_moment_within_a_sphere_μB": 2.23}, "structure": {"cell": {"a": 5.921}, "sites": [["Fe", "8c", 0.25, 0.25, 0.25], ["Mo", "4a", 0, 0, 0], ["Al", "4b", 0.5, 0.5, 0.5]], "relaxed_in": "r²SCAN", "starting_structure": "a calculated one from the Materials Project"}, "ground_state": {"method": "r²SCAN", "program": "dft", "energy_above_hull_meV_per_atom": 99, "magnetic_order": "antiferromagnetic"}, "notes_on_the_results": {"notes": ["In the calculated order, spins are opposed in 1/3 of the Fe–Fe pairs at 2.96 Å and in 2/3 at 4.19 Å. The real crystal's pattern can be another.", "It isn't an altermagnet, since a translation takes one spin's atoms to the other's, which makes the two spins' bands the same at every k-point. None of the orders that were searched is one.", "The remaining notes are on the crystal's structure and ground state.", "In its magnetic order, a distortion strains the crystal by up to 1.0%, which is averaged out in the structure that is given."]}}